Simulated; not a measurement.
{"formula": "PtAsP", "space_group": "P2_13", "property": "large polarons", "method": {"name": "r²SCAN, by Fröhlich's model and Feynman's solution of it, from the band masses, the Born charges and the vibrations at Γ", "program": "dft", "known_error": "In our tests on six simple semiconductors and halides, the electrons' coupling lay within 20% of the value that follows from measurements in five (listed by Devreese, arXiv:cond-mat/0004497) and was half of it in CuCl (whose measured phonon we took from memory), and holes, edges of d or f bands and compounds of Pb, Bi or Po weren't tested."}, "notes": ["Spin–orbit coupling is left out. Where an edge is made of the levels of Pt or As, other than s levels, it can change that carrier's mass severalfold, and the other values change with the mass.", "Masses are in electron masses, at the polar phonons' energy from each band edge, and α is the Fröhlich coupling. The model leaves out short-range forces, which can trap a carrier whatever its α.", "Here k is in the reciprocal vectors of the cell that is given."], "caution": "Some of these results are doubtful; see the notes after them.", "structure": {"cell": {"a": 5.866}, "sites": [["Pt", "4a", 0.2591, 0.2591, 0.2591], ["As", "4a", 0.636, 0.636, 0.636], ["P", "4a", 0.8628, 0.8628, 0.8628]], "relaxed_in": "r²SCAN", "starting_structure": "a calculated one from the Materials Project"}, "values": {"electron_frohlich_coupling": 0.068, "electron_polaron_binding_meV": 2.1, "electron_polaron_mass_m_e": 0.2, "hole_frohlich_coupling": 0.072, "hole_polaron_binding_meV": 2.3, "hole_polaron_mass_m_e": 0.22, "mean_longitudinal_polar_phonon_meV": 32}, "ground_state": {"method": "r²SCAN", "program": "dft", "energy_above_hull_meV_per_atom": 17, "magnetic_order": "none"}, "notes_on_the_results": {"notes": ["ε∞ is 19.79 and ε₀ is 23.0, and 1/ε∞ − 1/ε₀, as a mean over directions, is 0.00713. The longitudinal polar modes that screen most lie between 27 and 48 meV.", "Electrons, at R: the conductivity mass is 0.20, and α uses ⟨√m⟩² = 0.21, over 4 bands. Summed over the polar modes, α is 0.07, and with a mean phonon of 32 meV the length √(ħ/2mω) is 24.2 Å. The polaron is bound by 2.1 meV, and its mass is 0.20. By direction and band, the masses run from about 0.12 to 0.81 or more, so one mass stands for them only roughly.", "Holes, at a point near k = (0.39, 0.37, 0): the conductivity mass is 0.21, and α uses ⟨√m⟩² = 0.23. Summed over the polar modes, α is 0.07, and with a mean phonon of 32 meV the length √(ħ/2mω) is 22.9 Å. The polaron is bound by 2.3 meV, and its mass is 0.22. By direction and band, the masses run from about 0.14 to 0.52 or more, so one mass stands for them only roughly.", "With so narrow a calculated gap, ε∞ and a light band's mass can be far off, and the polarons' values with them.", "The remaining notes are on the crystal's structure and ground state.", "At its size, the gap in r²SCAN is typically 20 to 40% too narrow, by our tests, and can be under half the real one."]}, "run_times": {"this_property": ["r²SCAN DFPT Γ-point phonons, permittivity and Born charges with their ground state (12 atoms, 108 k-points, further k-points of its own for the field's response): 2.8 min on 4 vCPUs (Intel Xeon 6975P-C).", "r²SCAN single point with band energies, 2 runs (12 atoms, 108 k-points): 5 s (bands at 1 k-point) and 16 s (bands at 56 k-points) on 4 vCPUs (AMD EPYC).", "r²SCAN single point with band energies (12 atoms, 108 k-points, bands at 197 k-points): 15 s on 16 vCPUs (Intel Xeon).", "Together these used 17 vCPU-minutes."]}}